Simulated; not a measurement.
{"series": "Films of SnP (space group I4mm) with diffuse faces", "what_changes": "the face and the current's direction", "about": "These values are gathered from the members' own records, and the series may have further members that aren't given here. A pair of members is compared in the methods that have both. The methods disagree on it if two put it in opposite orders, each by more than any stated margin, and it's otherwise too close to tell if one is within that margin. Signs are counted likewise. A percentage is null where the mean size is within the margin. Agreement between methods doesn't show that they're right.", "quantities": [{"quantity": "the resistivity at 10 nm and 295 K, in µΩ cm", "methods_and_checks": ["Plane-wave PAW DFT, on perfect crystals, each at its functional's own 0 K lattice. Each film or square line is a flawless single crystal at 295 K, with the bulk's bands, and with walls that are assumed to scatter every electron diffusely. Grain boundaries, liners, surface states and confinement are left out, so the narrowest widths only show that model's limit. It's solved in the relaxation-time approximation, in which each state takes the transport time of the nearest patch of the Fermi surface in the bulk's full Boltzmann solution for scattering by phonons. A mean is over 192 evenly spread orientations, as for long grains in series. This model passed its lab check on elemental metals' films. With diffuse faces the main method differed from 16 measured rises in resistivity of thin single-crystal films, of 6 elemental metals and nearly all from one laboratory, by 39% on average (12 too low), where our limit for passing is 50%, and gave about half of the one magnet's. It differed from 12 less certain values by a factor of 1.5 on average. An earlier study of this model missed a stricter limit on more films. Lines are unchecked. No compound has a firm check. The indices count a conventional cell whose a, b and c are 3.83, 3.83 and 6.09 Å."], "members": [{"member": "(001), with the current along [100]", "r²SCAN": 7.64, "PBEsol": 7.49, "RPBE": 9.18, "r²SCAN with spin–orbit coupling": 7.68}, {"member": "(001), with the current at right angles to [100]", "r²SCAN": 7.64, "PBEsol": 7.49, "RPBE": 9.18, "r²SCAN with spin–orbit coupling": 7.68}, {"member": "(100), with the current along [010]", "r²SCAN": 13.4, "PBEsol": 13.1, "RPBE": 15.2, "r²SCAN with spin–orbit coupling": 13.5}, {"member": "(100), with the current at right angles to [010]", "r²SCAN": 116.0, "PBEsol": 58.2, "RPBE": 153.0, "r²SCAN with spin–orbit coupling": 116.0}, {"member": "(110), with the current along [1-11]", "r²SCAN": 54.5, "PBEsol": 29.4, "RPBE": 72.8, "r²SCAN with spin–orbit coupling": 54.7}, {"member": "(110), with the current at right angles to [1-11]", "r²SCAN": 45.0, "PBEsol": 25.7, "RPBE": 59.3, "r²SCAN with spin–orbit coupling": 45.2}, {"member": "(101), with the current along [010]", "r²SCAN": 12.1, "PBEsol": 11.7, "RPBE": 13.8, "r²SCAN with spin–orbit coupling": 12.2}, {"member": "(101), with the current at right angles to [010]", "r²SCAN": 73.6, "PBEsol": 41.4, "RPBE": 99.1, "r²SCAN with spin–orbit coupling": 73.9}, {"member": "(111), with the current along [1-10]", "r²SCAN": 8.43, "PBEsol": 7.91, "RPBE": 9.97, "r²SCAN with spin–orbit coupling": 8.47}, {"member": "(111), with the current at right angles to [1-10]", "r²SCAN": 79.0, "PBEsol": 44.5, "RPBE": 105.0, "r²SCAN with spin–orbit coupling": 79.4}], "agreement": {"margin": 0.4, "all methods": {"on_each_member's_sign": {"agree": 10, "disagree": 0}, "on_each_pair's_order": {"agree": 44, "disagree": 0, "too_close_to_tell": 1}}, "PBEsol against r²SCAN": {"on_each_member's_sign": {"agree": 10, "disagree": 0}, "on_each_pair's_order": {"agree": 44, "disagree": 0, "too_close_to_tell": 1}, "mean_difference": -17.0, "mean_absolute_difference_as_percent_of_the_mean_size": 40.8, "mean_absolute_difference_in_changes_between_members_as_percent_of_their_mean_size": 51.6}, "RPBE against r²SCAN": {"on_each_member's_sign": {"agree": 10, "disagree": 0}, "on_each_pair's_order": {"agree": 44, "disagree": 0, "too_close_to_tell": 1}, "mean_difference": 12.9, "mean_absolute_difference_as_percent_of_the_mean_size": 31.0, "mean_absolute_difference_in_changes_between_members_as_percent_of_their_mean_size": 34.3}, "r²SCAN with spin–orbit coupling against r²SCAN": {"on_each_member's_sign": {"agree": 10, "disagree": 0}, "on_each_pair's_order": {"agree": 44, "disagree": 0, "too_close_to_tell": 1}, "mean_difference": 0.142, "mean_absolute_difference_as_percent_of_the_mean_size": 0.3, "mean_absolute_difference_in_changes_between_members_as_percent_of_their_mean_size": 0.3}}}]}